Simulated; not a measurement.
{"defect": "a vacancy of O", "passivant": "F", "place": "0.1 Å into the amorphous Al₂O₃ from interface 1, amorphous ZrO₂ under amorphous Al₂O₃", "stack": "amorphous ZrO₂ on amorphous Al₂O₃", "series": ["the passivants of one O vacancy (at O221, a vacancy of O) in a stack of amorphous ZrO₂ on amorphous Al₂O₃, by the passivant", "F at the O vacancy of amorphous ZrO₂ in a stack of amorphous ZrO₂ on amorphous Al₂O₃, by its depth at interface 1, amorphous ZrO₂ under amorphous Al₂O₃", "F, at the vacancy that O221 leaves in a stack of amorphous HfO₂ on amorphous Al₂O₃, and in stacks made from the same glass, by the share of Zr among Hf and Zr"], "model": "The clean cell has 250 atoms and is 11.0 × 11.0 Å in the plane. It repeats 12 Å of amorphous ZrO₂ and 11 Å of amorphous Al₂O₃, with no vacuum. The periodic stack has 12 Å of amorphous ZrO₂ and 11 Å of amorphous Al₂O₃, with two abrupt interfaces and no hydrogen. Both glasses were melted and quenched together, with walls to keep their cations from mixing, on the learned potential NEP89, and then annealed on the learned potential PET-MAD, while a restraint kept the layers from polarising along the normal. This one was chosen from 8 that r²SCAN relaxed, by their energies, gaps, built-in fields and odd coordinations. It was made with Hf, of which Zr then replaced all. r²SCAN aged it by keeping whichever of 294 local disturbances lowered it, and relaxed its atoms and its period at a fixed area. The glass rearranged a little on that replacement, with atoms moving by up to 1.3 Å. It is one model of many possible local structures.", "method": "Plane-wave PAW DFT in our DFT code, with waves that fade out about a cutoff of 510 eV and end at 561, the one k-point (¼, ¼, ¼) and 0.01 eV of Gaussian smearing. The meta-GGA r²SCAN and the screened hybrid HSE06 each relaxed all the atoms, at a fixed lattice. The learned potential PET-MAD, which knows no charge, relaxed 36 starts of the bare defect and 46 with the passivant, and proposed their forms. Rough neutral single points, and then the relaxed states' orbitals, suggested which charges could be stable with the Fermi level between about -0.2 and 5.4 eV on HSE06's scale below. No charge past ±4 was tried, nor past ±2 in a cell that differs from the clean one only by an O atom or an added H. r²SCAN relaxed the likeliest forms, and any that were built by rule, with the charge +2, +1, 0, −1 or −2 when bare and +3, +2, +1, 0 or −1 with the passivant. In each charge that the bare defect or the passivated one held, it also relaxed any new form among the lowest two that another learned potential found from those forms and 32 or more distortions. For the bare and the passivated defect that search had two rounds, whose starts and forms are counted together, repeats included. The second had more and other distortions, and handed up to twice as many forms to r²SCAN. HSE06 relaxed the lowest of them, and further starts. Each charge's lowest state was then solved again with a free spin and a search for lower electronic states. A charge counts only if it stays at the defect, and its periodic images are removed by this study's own solution of Komsa and Pasquarello's model for layered dielectrics. The single points are only of the charges that HSE06 holds. So small a cell can't show a shallow level. A layer's band edges are calculated apart, in the same functional on a k-mesh, and lined up by the potential at its inner atoms. They are the bulk material's, and lack a thin layer's confinement, though a monolayer's are those of the lone sheet. A crystal's have r²SCAN's shift from spin–orbit coupling, which nothing else has, and a glass's lie in the tails of its bands. No energy has vibrations or temperature.", "known_errors": "Against 10 measured activation energies of H₂'s reaction with dangling bonds and of the H's loss, with zero-point terms, HSE06 was 0.35 eV off on average (16% of their size). That missed our marks, but beat predicting no change between like cases. The others' mean misses were: HISS 0.36 eV (17%), r²SCAN 0.39 eV (18%). At the Si and Ge of a channel, its barriers counted from H₂ in the gas were on average 0.33 eV too low (21%), and its energies to free an H atom 0.48 eV too high (18%). Some of the measured barriers count from H₂ dissolved in the oxide, which could move that first error by 0.1 eV (6%) either way. Those are all in Si, SiGe, SiC or SiO₂, and no other material's, passivant's or step's energy was checked. r²SCAN's anharmonic X–H stretches were on average 2.6% from 12 measured ones, some of them on free surfaces. That failed our check, as it did no better between like cases than predicting no change. Against 10 measured levels of dangling bonds at Si and SiC under SiO₂, HSE06 was 0.58 eV off on average (28% of the gap). That failed our check, as it did no better between like cases than predicting no change. On Si its +1/0 levels were on average 0.31 eV too low (28%), and its 0/−1 levels 0.13 eV too high (12%). On SiC those of a C adatom over a second-layer C, which may not be the measured centre, were 2.01 eV too high (62%). Against 46 measured levels of main-group defects in bulk crystals, placed in the middle of such stacks' channels, HSE06 gave a value for 43, and was 0.13 eV off on average (7% of the gap). That missed our marks, but beat predicting no change between like cases. Against 24 measured levels of transition metals placed likewise, HSE06 was 0.18 eV off on average (13% of the gap). That passed our check. Against 9 measured levels in insulators, which are less surely assigned, HSE06 gave a value for 7, and was 0.54 eV off on average (8% of the insulator's calculated gap), mostly too low. That missed our marks, but beat predicting no change between like cases. Against 36 measured valence offsets at insulators, HSE06 was 0.73 eV off on average (36% of their size), mostly too low. That missed our marks, but beat predicting no change between like cases. HSE06's isotropic hyperfine couplings were a median of 22% from 9 measured ones. That missed our marks, but beat predicting no change between like cases. A 4×4 k-mesh moved r²SCAN's formation energies of seven defects by up to 0.03 eV (about 1%) in a stack on Si that is 12 Å wide, and a Si vacancy's by 0.18 eV (about 5%) in one of 11 Å. The search for forms had one round unless the method says two, and it can miss a lower one, above all in a glass. After one round, a harder search put some charge over 0.1 eV lower in r²SCAN in 18 of 70 random defects, by 0.55 eV on average (19% of those formation energies) and up to 1.3. After two, a third round did so in 8 of 50 others, by 0.47 eV on average (23% of those formation energies) and up to 1.0. A state with fewer than two unpaired electrons had our DFT code's light search for lower electronic states, and its standard one lowered none of 180 such states. In 139 defects, VASP's r²SCAN levels on the same structures differed by 0.02 eV on average (0.8% of the first layer's HSE06 gap). In 73 cases drawn at random, a wider search from another seed found a passivated form over 0.1 eV lower in r²SCAN for 21, by up to 3.44 eV (74% of its binding energy). In 69 cases, VASP's r²SCAN binding energy on the same structures differed by 0.03 eV on average (0.5%).", "notes": ["In HSE06's charge +1 the passivated vacancy has moved or spread, by the test that the bare one has. Such a charge's energies and levels include that rearrangement.", "Where a charge has rebonded, that goes into its binding and reaction energies too.", "Bare: In HSE06's charge +2 and +1 every held start rebonded, so that the defect left the site at which it was made, or spread into the glass. A level to a charge that stayed includes that rearrangement, which needn't be undone when the carrier returns.", "Bare: In r²SCAN charge 0 lies 0.98 eV lower, by its relaxation alone, once the defect has moved to a site nearby, which isn't counted here.", "Bare: In charge −2 the atoms ended in different forms in HSE06 and r²SCAN, so part of their difference is one of structure.", "Bare: No vacancy was annealed. An ionic glass can close up around an ionised one, so charge +2 may reach lower forms, which would raise its levels. In two bulk cells of amorphous IGZO, anneals gained 0.5 to 0.9 eV, though much of that may have been the glass's own ageing.", "Bare: A level within about 1 eV of an edge of amorphous Al₂O₃ may be that of a carrier which the glass traps by itself, beside the defect.", "Bare: At a level outside the gap of amorphous ZrO₂, one of the two charges would in time give its carrier to those bands. It stays at the defect here, since this thin cell's gap is wider or its own atoms hold it.", "With the passivant: In HSE06 these atoms have left their sites in the clean stack, by up to 2.0 Å: in charge +3 and +2, O50; in charge +1, F251 and O50. The energies and levels of such a charge include that rearrangement.", "With the passivant: In HSE06's charge +3 and +2 the stack has rebonded well beyond the defect, and an atom over 5 Å away has moved by over 1 Å. Its energy and levels include that rearrangement.", "With the passivant: In HSE06's charge +3 the stack's own anions have bonded to each other (O116–O188), which takes two holes. A level that makes such a bond may be the stack's own, and the search reaches it beside only some defects.", "With the passivant: A level within about 1 eV of an edge of amorphous Al₂O₃ may be that of a carrier which the glass traps by itself, beside the defect."], "conventions": "Edges, levels and orbitals count from each functional's own valence edge of amorphous ZrO₂, where that layer comes nearest to the bare defect. A built-in field makes that edge vary with depth, which moves any energy that changes the charge. A binding energy is what it takes to remove the passivant, and a reaction energy is negative where passivation gives energy off. An energy at an edge or at mid-gap has the Fermi level there in amorphous ZrO₂, and each defect in its lowest held charge. Atoms keep their numbers in the clean stack, added ones follow those, and z runs across the layers. Each near atom is at its periodic image nearest the defect, so a bond may cross the cell's edge. An IAO charge is an atom's charge in our DFT code's intrinsic atomic orbitals.", "band_edges_eV": {"HSE06": {"amorphous ZrO₂": {"valence": 0.0, "conduction": 5.06}, "amorphous Al₂O₃": {"valence": -0.05, "conduction": 5.39}}, "HISS": {"amorphous ZrO₂": {"valence": 0.0, "conduction": 5.85}, "amorphous Al₂O₃": {"valence": -0.12, "conduction": 6.39}}, "TASK": {"amorphous ZrO₂": {"valence": 0.0, "conduction": 4.67}, "amorphous Al₂O₃": {"valence": 0.03, "conduction": 6.14}}, "r²SCAN": {"amorphous ZrO₂": {"valence": 0.0, "conduction": 3.99}, "amorphous Al₂O₃": {"valence": 0.04, "conduction": 4.41}}}, "binding_energy_eV": {"against a free F atom": {"with both in charge +2": {"HSE06": 1.49, "HISS": 1.39, "r²SCAN": 2.05}, "with both in charge +1": {"HSE06": 5.59, "HISS": 5.74, "r²SCAN": 5.84}, "with both in charge 0": {"HSE06": 6.42, "HISS": 6.69, "r²SCAN": 6.8}, "with both in charge −1": {"HSE06": 6.23, "HISS": 6.37, "r²SCAN": 6.75}, "at the valence edge": {"HSE06": 2.31, "HISS": 2.77, "r²SCAN": 2.19}, "at mid-gap": {"HSE06": 3.62, "HISS": 3.57, "r²SCAN": 4.19}, "at the conduction edge": {"HSE06": 6.23, "HISS": 6.34, "r²SCAN": 6.32}}}, "reaction_energy_at_mid-gap_eV": {"exchanging atoms with F₂ molecules": {"HSE06": -2.84, "HISS": -2.92, "r²SCAN": -3.33}, "from HF, giving off 1/2 H₂": {"HSE06": 0.07, "HISS": 0.12, "r²SCAN": -0.52}}, "effect on the gap of amorphous ZrO₂": {"bare, it has a deep level in the gap, with a charge that has rebonded; with the passivant, it has a deep level in the gap": ["HSE06", "HISS", "TASK", "r²SCAN"]}, "lowest_held_charges_as_the_Fermi_level_rises_through_that_gap": {"bare": {"HSE06": ["+2", "+1", "−1"], "HISS": ["+2", "+1", "−1", "−2"], "TASK": ["+2", "+1"], "r²SCAN": ["+2", "+1"]}, "passivated": {"HSE06": ["+3", "+1", "−1"], "HISS": ["+3", "+1", "0", "−1"], "TASK": ["+2", "+1", "−1"], "r²SCAN": ["+1", "−1"]}}, "charge_transition_levels_eV": {"bare": {"+2/+1": {"HSE06": 4.51, "HISS": 5.09, "TASK": 4.01, "r²SCAN": 3.65}, "+1/0, which are never the lowest together in HSE06": {"HSE06": 5.44, "HISS": 6.2, "TASK": 5.38, "r²SCAN": 4.76}, "+1/−1": {"HSE06": 4.91, "HISS": 5.6, "TASK": 4.73, "r²SCAN": 4.21}, "0/−1, which are never the lowest together in HSE06": {"HSE06": 4.38, "HISS": 4.99, "TASK": 4.07, "r²SCAN": 3.66}, "−1/−2": {"HSE06": 5.08, "HISS": 5.82, "TASK": 4.6, "r²SCAN": 4.25}}, "passivated": {"+3/+1": {"HSE06": 0.62, "HISS": 1.07, "TASK": -0.23}, "+2/+1, which are never the lowest together in HSE06": {"HSE06": 0.41, "HISS": 0.75, "TASK": 0.02, "r²SCAN": -0.15}, "+1/0, which are never the lowest together in HSE06": {"HSE06": 4.61, "HISS": 5.24, "TASK": 4.2, "r²SCAN": 3.81}, "+1/−1": {"HSE06": 4.59, "HISS": 5.28, "TASK": 4.06, "r²SCAN": 3.76}, "0/−1, which are never the lowest together in HSE06": {"HSE06": 4.58, "HISS": 5.32, "TASK": 3.92, "r²SCAN": 3.71}}}, "agreement_of_the_functionals": {"spread_of_the_binding_energy_at_mid-gap": "0.62 eV, or 17% of HSE06's binding energy", "all_give_the_reaction_with_the_elements_one_sign": true}, "bare_at_mid-gap_in_HSE06": [{"charge": "+2", "net_spin_moment_mu_B": 0, "atoms": [{"atom": "Al123", "bonds_angstrom": {"O188": 1.828, "O100": 1.83, "O50": 1.86, "O116": 1.931, "O201": 2.031}, "iao_charge": 1.27, "iao_charge_in_the_clean_stack": 1.26}, {"atom": "Zr15", "bonds_angstrom": {"O103": 1.975, "O179": 1.991, "O44": 2.006, "O50": 2.091, "O226": 2.244, "O66": 2.79}, "iao_charge": 1.62, "iao_charge_in_the_clean_stack": 1.63}, {"atom": "Zr2", "bonds_angstrom": {"O48": 1.981, "O210": 2.037, "O226": 2.041, "O247": 2.042, "O50": 2.142}, "iao_charge": 1.64, "iao_charge_in_the_clean_stack": 1.62}, {"atom": "Zr17", "bonds_angstrom": {"O197": 2.002, "O201": 2.012, "O85": 2.07, "O210": 2.109, "O81": 2.243, "O93": 2.767}, "iao_charge": 1.71, "iao_charge_in_the_clean_stack": 1.7}, {"atom": "O50", "bonds_angstrom": {"Al123": 1.86, "Zr15": 2.091, "Zr2": 2.142}, "bond_angles_degrees": [101.3, 115.5, 141.8], "iao_charge": -0.84, "iao_charge_in_the_clean_stack": -0.82}, {"atom": "Zr36", "bonds_angstrom": {"O47": 2.044, "O51": 2.069, "O89": 2.091, "O184": 2.105, "O175": 2.11, "O75": 2.226}, "iao_charge": 1.61, "iao_charge_in_the_clean_stack": 1.62}, {"atom": "O237", "bonds_angstrom": {"Zr29": 2.099, "Zr14": 2.25, "Zr9": 2.264}, "bond_angles_degrees": [100.3, 104.9, 135.7], "iao_charge": -0.86, "iao_charge_in_the_clean_stack": -0.89}, {"atom": "Zr40", "bonds_angstrom": {"O90": 1.946, "O104": 2.037, "O89": 2.153, "O179": 2.208, "O47": 2.235, "O226": 2.337, "O111": 2.654}, "iao_charge": 1.61, "iao_charge_in_the_clean_stack": 1.64}], "distances_across_the_defect_angstrom": {"Zr15–Zr2": 3.27, "Al123–Zr2": 3.39, "Al123–Zr15": 3.73}, "new_bonds_angstrom": {"Zr9–O237": 2.26, "Zr22–O53": 2.47, "Zr40–O111": 2.65, "O50–Al123": 1.86}, "broken_bonds_angstrom": {"Zr17–O50": 3.31, "Zr36–O237": 3.09, "Zr40–O50": 4.63, "O86–Al161": 2.73}, "largest_move_of_a_host_atom_angstrom": {"within 5 Å": 2.28, "beyond": 0.54}, "included_correction_for_periodic_images_eV": 0.18}], "passivated_in_HSE06": [{"charge": "+3", "net_spin_moment_mu_B": 0, "atoms": [{"atom": "F251", "bonds_angstrom": {"Zr15": 2.224, "Zr2": 2.237}, "bond_angles_degrees": [88.8], "iao_charge": -0.53}, {"atom": "Zr15", "bonds_angstrom": {"O179": 1.983, "O44": 2.001, "O103": 2.01, "O50": 2.153, "O226": 2.161, "F251": 2.224}, "iao_charge": 1.63, "iao_charge_in_the_clean_stack": 1.63}, {"atom": "O66", "bonds_angstrom": {"Al158": 1.764, "Zr13": 2.13, "Zr29": 2.18}, "bond_angles_degrees": [96.4, 103.6, 130.7], "iao_charge": -0.87, "iao_charge_in_the_clean_stack": -0.89}, {"atom": "Zr27", "bonds_angstrom": {"O215": 1.997, "O53": 2.027, "O103": 2.173, "O110": 2.196, "O117": 2.257, "O93": 2.269, "O192": 2.616}, "iao_charge": 1.65, "iao_charge_in_the_clean_stack": 1.65}, {"atom": "O44", "bonds_angstrom": {"Al156": 1.806, "Zr15": 2.001, "Zr13": 2.199}, "bond_angles_degrees": [97.3, 107.8, 134.2], "iao_charge": -0.81, "iao_charge_in_the_clean_stack": -0.84}, {"atom": "Zr28", "bonds_angstrom": {"O222": 1.944, "O57": 2.001, "O58": 2.075, "O89": 2.09, "O79": 2.095, "O90": 2.672}, "iao_charge": 1.62, "iao_charge_in_the_clean_stack": 1.62}, {"atom": "O184", "bonds_angstrom": {"Zr37": 2.026, "Zr36": 2.093, "Zr3": 2.142}, "bond_angles_degrees": [92.3, 109.4, 134.8], "iao_charge": -0.74, "iao_charge_in_the_clean_stack": -0.79}, {"atom": "Zr36", "bonds_angstrom": {"O47": 2.046, "O51": 2.064, "O184": 2.093, "O89": 2.094, "O175": 2.109, "O75": 2.209}, "iao_charge": 1.61, "iao_charge_in_the_clean_stack": 1.62}], "new_bonds_angstrom": {"Zr2–F251": 2.24, "Zr9–O237": 2.35, "Zr15–F251": 2.22, "Zr40–O111": 2.47, "O50–Al123": 1.84, "O115–Al126": 2.14, "O116–O188": 1.45, "O119–Al149": 1.96, "Al123–O245": 1.79, "Al128–O195": 2.21, "Al133–O232": 1.93, "Al158–O238": 1.86}, "broken_bonds_angstrom": {"Zr15–O66": 3.33, "Zr27–O44": 2.98, "Zr28–O184": 2.95, "Zr36–O237": 3.05, "Zr40–O50": 4.22, "O86–Al161": 2.71, "O116–Al123": 2.89, "Al123–O188": 2.56, "Al124–O232": 2.58, "Al158–O245": 3.27}, "largest_move_of_a_host_atom_angstrom": {"within 5 Å": 1.23, "beyond": 1.28}, "included_correction_for_periodic_images_eV": 0.58}, {"charge": "+2", "net_spin_moment_mu_B": 1, "atoms": [{"atom": "F251", "bonds_angstrom": {"Zr15": 2.177, "Zr2": 2.204}, "bond_angles_degrees": [91.8], "iao_charge": -0.52}, {"atom": "O116", "bonds_angstrom": {"Al140": 1.791, "Al152": 1.916}, "bond_angles_degrees": [116.4], "iao_charge": -0.54, "iao_charge_in_the_clean_stack": -0.91}, {"atom": "Zr40", "bonds_angstrom": {"O90": 1.97, "O104": 2.045, "O89": 2.148, "O47": 2.199, "O179": 2.201, "O226": 2.266, "O111": 2.797}, "iao_charge": 1.62, "iao_charge_in_the_clean_stack": 1.64}, {"atom": "O50", "bonds_angstrom": {"Al123": 1.956, "Zr15": 2.131, "Zr17": 2.164, "Zr2": 2.213}, "bond_angles_degrees": [92.8, 97.5, 105.8, 108.7, 112.2, 139.2], "iao_charge": -0.81, "iao_charge_in_the_clean_stack": -0.82}, {"atom": "O86", "bonds_angstrom": {"Zr25": 2.149, "Zr38": 2.179, "Zr3": 2.335, "Zr37": 2.406}, "bond_angles_degrees": [89.4, 91.9, 92.2, 92.9, 112.9, 154.8], "iao_charge": -0.83, "iao_charge_in_the_clean_stack": -0.86}, {"atom": "Al161", "bonds_angstrom": {"O236": 1.807, "O101": 1.826, "O49": 1.836, "O173": 1.845, "O189": 1.901}, "iao_charge": 1.22, "iao_charge_in_the_clean_stack": 1.18}, {"atom": "Al123", "bonds_angstrom": {"O201": 1.814, "O245": 1.868, "O188": 1.908, "O50": 1.956, "O100": 1.976}, "iao_charge": 1.26, "iao_charge_in_the_clean_stack": 1.26}, {"atom": "Al158", "bonds_angstrom": {"O201": 1.762, "O66": 1.785, "O232": 1.814, "O238": 1.848}, "bond_angles_degrees": [87.1, 92.7, 103.8, 120.0, 125.3, 126.1], "iao_charge": 1.3, "iao_charge_in_the_clean_stack": 1.28}], "new_bonds_angstrom": {"Zr2–F251": 2.2, "Zr15–O245": 2.67, "Zr15–F251": 2.18, "O50–Al123": 1.96, "O115–Al126": 2.17, "O119–Al149": 2.05, "Al123–O245": 1.87, "Al133–O232": 2.25, "Al158–O238": 1.85}, "broken_bonds_angstrom": {"Zr40–O50": 4.14, "O86–Al161": 2.7, "O116–Al123": 2.79, "Al158–O245": 3.16}, "largest_move_of_a_host_atom_angstrom": {"within 5 Å": 1.37, "beyond": 1.06}, "hirshfeld_spins": {"O116": 0.67, "O188": 0.23}, "hyperfine_couplings_MHz": [{"atom": "O116", "isotope": "O-17", "isotropic": -71.9, "principal_values": [-302.2, 43.0, 43.6]}, {"atom": "O188", "isotope": "O-17", "isotropic": -54.1, "principal_values": [-137.2, -12.8, -12.4]}, {"atom": "O228", "isotope": "O-17", "isotropic": -16.5, "principal_values": [-34.7, -7.4, -7.4]}, {"atom": "Al140", "isotope": "Al-27", "isotropic": -29.7, "principal_values": [-32.2, -31.6, -25.2]}], "localised_orbitals": [{"eV": 1.97, "spin": "down", "filling": 0.0, "share_on_the_near_atoms": 0.69, "largest_shares": {"O116": 0.63, "O188": 0.21}}], "included_correction_for_periodic_images_eV": 0.26}, {"charge": "+1", "net_spin_moment_mu_B": 0, "atoms": [{"atom": "F251", "bonds_angstrom": {"Al156": 1.892, "Zr15": 2.052}, "bond_angles_degrees": [97.1], "iao_charge": -0.49}, {"atom": "Zr17", "bonds_angstrom": {"O197": 2.004, "O201": 2.021, "O85": 2.08, "O210": 2.127, "O81": 2.283, "O50": 2.722}, "iao_charge": 1.71, "iao_charge_in_the_clean_stack": 1.7}, {"atom": "O93", "bonds_angstrom": {"Zr23": 2.022, "Zr27": 2.124, "Zr12": 2.129}, "bond_angles_degrees": [106.9, 117.9, 128.6], "iao_charge": -0.77, "iao_charge_in_the_clean_stack": -0.81}, {"atom": "Zr40", "bonds_angstrom": {"O90": 1.973, "O104": 2.047, "O47": 2.14, "O89": 2.151, "O179": 2.252, "O226": 2.403, "O111": 2.509}, "iao_charge": 1.62, "iao_charge_in_the_clean_stack": 1.64}, {"atom": "O50", "bonds_angstrom": {"Al123": 1.893, "Zr2": 2.115, "Zr15": 2.135, "Zr17": 2.722}, "bond_angles_degrees": [85.0, 96.2, 101.2, 111.9, 120.0, 133.9], "iao_charge": -0.84, "iao_charge_in_the_clean_stack": -0.82}, {"atom": "O96", "bonds_angstrom": {"Al162": 1.761, "Al172": 1.875, "Al152": 1.924}, "bond_angles_degrees": [97.8, 105.2, 128.5], "iao_charge": -0.89, "iao_charge_in_the_clean_stack": -0.87}, {"atom": "Al146", "bonds_angstrom": {"O115": 1.723, "O218": 1.806, "O185": 1.814, "O211": 1.816}, "bond_angles_degrees": [90.9, 91.8, 95.7, 105.1, 121.4, 155.2], "iao_charge": 1.36, "iao_charge_in_the_clean_stack": 1.33}], "new_bonds_angstrom": {"Zr15–F251": 2.05, "Zr19–O215": 2.63, "Zr22–O53": 2.42, "Zr40–O111": 2.51, "O50–Al123": 1.89, "Al156–F251": 1.89}, "broken_bonds_angstrom": {"Zr17–O93": 3.19, "Zr40–O50": 4.53, "O96–Al146": 2.43}, "largest_move_of_a_host_atom_angstrom": {"within 5 Å": 1.93, "beyond": 0.52}, "included_correction_for_periodic_images_eV": 0.05, "near_atoms_angstrom": {"O50": [-0.27, 0.8, -0.55], "Al123": [-0.53, 0.85, 1.33], "F251": [-0.32, -1.76, -0.58], "O116": [1.18, 0.13, 1.96], "Zr15": [-0.93, -0.52, -2.1], "Zr2": [1.51, 1.56, -1.39], "O245": [-2.3, -0.9, 0.8], "O201": [-2.21, 1.77, 0.79], "O100": [0.31, 2.47, 1.58], "O188": [-1.18, 0.05, 2.84], "O226": [0.84, 0.5, -3.0], "O82": [2.34, -1.6, -1.47], "Al156": [-2.03, -2.47, -0.16], "O247": [3.1, 0.79, -0.32], "Al159": [-1.67, -1.71, 2.43], "Al158": [-3.39, 0.46, 0.45], "O208": [-1.1, -3.07, 1.28], "O210": [0.33, 3.26, -1.38], "Zr17": [-1.63, 3.15, -0.56], "Al152": [1.72, 1.8, 2.6], "O179": [-1.62, -0.07, -3.93], "O85": [-2.64, 2.76, -2.34], "Al172": [0.45, 4.29, 2.0], "Zr27": [-0.79, -3.93, -2.73], "O81": [-1.05, 4.74, 0.97], "O96": [2.03, 3.69, 2.8], "Zr40": [-0.16, 1.23, -5.06], "O197": [-3.16, 4.37, -0.14], "Zr12": [1.28, 4.37, -3.01], "O104": [0.73, 3.0, -4.51], "Al162": [3.69, 3.94, 2.28], "O93": [-0.76, 4.97, -3.04], "O47": [-1.97, 2.37, -5.11], "O90": [1.09, 0.04, -6.01], "O218": [-0.09, 5.05, 3.51], "Zr23": [-2.3, 4.14, -4.05], "O89": [-1.47, 0.16, -6.38], "Al146": [1.08, 4.64, 4.83], "O211": [2.29, 3.6, 5.69], "O115": [2.08, -4.97, 4.99], "O185": [-0.28, 4.32, 5.98], "O111": [0.37, 2.5, -7.16]}}, {"charge": "0", "net_spin_moment_mu_B": 1, "atoms": [{"atom": "F251", "bonds_angstrom": {"Al123": 1.802, "Zr15": 2.39, "Zr2": 2.431}, "bond_angles_degrees": [78.7, 108.0, 137.5], "iao_charge": -0.52}, {"atom": "Zr2", "bonds_angstrom": {"O48": 2.025, "O210": 2.093, "O247": 2.135, "O50": 2.179, "O226": 2.213, "F251": 2.431}, "iao_charge": 1.46, "iao_charge_in_the_clean_stack": 1.62}, {"atom": "Zr15", "bonds_angstrom": {"O179": 1.997, "O50": 2.025, "O103": 2.093, "O44": 2.102, "O226": 2.264, "F251": 2.39}, "iao_charge": 1.47, "iao_charge_in_the_clean_stack": 1.63}, {"atom": "Zr40", "bonds_angstrom": {"O90": 2.007, "O104": 2.06, "O47": 2.172, "O89": 2.192, "O226": 2.203, "O179": 2.213, "O111": 2.728}, "iao_charge": 1.62, "iao_charge_in_the_clean_stack": 1.64}, {"atom": "O50", "bonds_angstrom": {"Zr15": 2.025, "Zr17": 2.063, "Zr2": 2.179}, "bond_angles_degrees": [93.2, 104.8, 149.0], "iao_charge": -0.76, "iao_charge_in_the_clean_stack": -0.82}], "new_bonds_angstrom": {"Zr2–F251": 2.43, "Zr15–F251": 2.39, "Al123–F251": 1.8}, "broken_bonds_angstrom": {"Zr40–O50": 3.24}, "largest_move_of_a_host_atom_angstrom": {"within 5 Å": 0.36, "beyond": 0.21}, "hirshfeld_spins": {"Zr2": 0.39, "Zr15": 0.31}, "hyperfine_couplings_MHz": [{"atom": "Zr2", "isotope": "Zr-91", "isotropic": 62.5, "principal_values": [39.8, 59.3, 88.3]}, {"atom": "F251", "isotope": "F-19", "isotropic": 32.1, "principal_values": [0.0, 11.1, 85.2]}, {"atom": "Zr15", "isotope": "Zr-91", "isotropic": 51.8, "principal_values": [33.8, 50.2, 71.5]}, {"atom": "O226", "isotope": "O-17", "isotropic": 2.7, "principal_values": [-6.6, 6.4, 8.3]}], "localised_orbitals": [{"eV": 3.79, "spin": "up", "filling": 1.0, "share_on_the_near_atoms": 0.78, "largest_shares": {"Zr2": 0.32, "Zr15": 0.26, "O226": 0.07, "F251": 0.06}}], "included_correction_for_periodic_images_eV": 0.0}, {"charge": "−1", "net_spin_moment_mu_B": 0, "atoms": [{"atom": "F251", "bonds_angstrom": {"Al123": 1.79, "Zr2": 2.25}, "bond_angles_degrees": [119.1], "iao_charge": -0.53}, {"atom": "Zr40", "bonds_angstrom": {"O90": 1.978, "O104": 2.077, "O89": 2.156, "O47": 2.217, "O226": 2.299, "O111": 2.595}, "iao_charge": 1.39, "iao_charge_in_the_clean_stack": 1.64}, {"atom": "O50", "bonds_angstrom": {"Zr15": 2.015, "Zr17": 2.092, "Zr2": 2.22}, "bond_angles_degrees": [104.5, 104.6, 146.7], "iao_charge": -0.77, "iao_charge_in_the_clean_stack": -0.82}, {"atom": "O179", "bonds_angstrom": {"Zr15": 2.022, "Zr31": 2.137, "Zr29": 2.575}, "bond_angles_degrees": [95.5, 113.3, 149.6], "iao_charge": -0.8, "iao_charge_in_the_clean_stack": -0.76}], "new_bonds_angstrom": {"Zr2–F251": 2.25, "Zr29–O179": 2.58, "Zr40–O111": 2.6, "Al123–F251": 1.79}, "broken_bonds_angstrom": {"Zr40–O50": 3.28, "Zr40–O179": 3.31}, "largest_move_of_a_host_atom_angstrom": {"within 5 Å": 1.37, "beyond": 0.32}, "localised_orbitals": [{"eV": 3.39, "spin": "both", "filling": 1.0, "share_on_the_near_atoms": 0.33, "largest_shares": {"Zr15": 0.27, "Zr40": 0.21, "Zr31": 0.16, "O179": 0.08}}], "included_correction_for_periodic_images_eV": 0.01}], "higher_forms_with_the_passivant": {"charge +1": {"HSE06": [{"eV_higher": 0.08, "net_spin_moment_mu_B": 0, "new_bonds_angstrom": {"Zr2–F251": 2.39, "Zr15–F251": 2.42, "Zr40–O111": 2.55, "Al123–F251": 1.85}, "broken_bonds_angstrom": {"Zr40–O50": 3.29}}], "r²SCAN": [{"eV_higher": 0.03, "net_spin_moment_mu_B": 0, "new_bonds_angstrom": {"Zr2–F251": 2.39, "Zr15–F251": 2.42, "Zr40–O111": 2.63, "Al123–F251": 1.85}, "broken_bonds_angstrom": {"Zr40–O50": 3.21}}, {"eV_higher": 0.46, "net_spin_moment_mu_B": 0, "new_bonds_angstrom": {"Zr2–F251": 2.2, "Zr15–O245": 2.53, "Zr15–F251": 2.16, "O50–Al123": 2.0, "O115–Al126": 2.19, "Al123–O245": 1.9, "Al133–O232": 2.27, "Al158–O238": 1.85}, "broken_bonds_angstrom": {"Zr40–O50": 4.12, "O86–Al161": 2.67, "O116–Al123": 2.75, "Al158–O245": 3.17}}]}, "charge 0": {"HSE06": [{"eV_higher": 0.27, "net_spin_moment_mu_B": 1, "new_bonds_angstrom": {"Zr2–F251": 2.29, "Zr4–O234": 2.67, "Zr19–O215": 2.32, "Zr31–O99": 2.66, "Zr40–O111": 2.48, "Al123–F251": 1.8}, "broken_bonds_angstrom": {"Zr27–O192": 2.85, "Zr33–O215": 2.97, "Zr40–O50": 3.34, "Zr40–O179": 3.24}}], "r²SCAN": [{"eV_higher": 0.2, "net_spin_moment_mu_B": 1, "new_bonds_angstrom": {"Zr2–F251": 2.3, "Zr4–O234": 2.58, "Zr19–O215": 2.38, "Zr40–O111": 2.49, "Al123–F251": 1.81}, "broken_bonds_angstrom": {"Zr40–O50": 3.3, "Zr40–O179": 3.24}}, {"eV_higher": 0.3, "net_spin_moment_mu_B": 1, "new_bonds_angstrom": {"Zr2–O100": 2.55, "Zr2–F251": 2.44, "Zr15–F251": 2.45, "Zr40–O111": 2.52, "Al123–F251": 1.8}, "broken_bonds_angstrom": {"Zr2–O226": 3.15, "Zr40–O50": 3.45}}, {"eV_higher": 0.59, "net_spin_moment_mu_B": 1, "new_bonds_angstrom": {"Zr2–F251": 2.28, "Zr15–F251": 2.21, "Zr22–O53": 2.49, "O50–Al123": 1.9}, "broken_bonds_angstrom": {"Zr17–O93": 2.99, "Zr40–O50": 4.34}}]}, "charge −1": {"r²SCAN": [{"eV_higher": 0.33, "net_spin_moment_mu_B": 0, "new_bonds_angstrom": {"Zr2–F251": 2.34, "Zr15–F251": 2.43, "Al123–F251": 1.81}}, {"eV_higher": 0.82, "net_spin_moment_mu_B": 0, "new_bonds_angstrom": {"Zr2–F251": 2.36, "Zr15–F251": 2.16, "O50–Al123": 1.89}, "broken_bonds_angstrom": {"Zr40–O50": 4.22, "O116–Al123": 2.49}}]}}, "charges_tried_and_not_held_with_the_passivant": {"r²SCAN": {"+3": "a hole lay in the stack's own filled states, wholly or in part"}}, "run_times": ["r²SCAN relaxation in our DFT code, 12 runs (249 to 250 atoms): 46 to 2,035 s each on 16 vCPUs (AMD EPYC, Intel Xeon).", "search of the defect's forms with the learned potential PET-MAD, 4 runs (249 to 250 atoms): 173 to 428 s each on 16 vCPUs (AMD EPYC, Intel Xeon).", "r²SCAN single point with a search for lower states in our DFT code, 7 runs (249 to 250 atoms): 138 to 1,437 s each on 16 vCPUs (AMD EPYC, Intel Xeon).", "r²SCAN rough single points on the proposed forms in our DFT code, 5 runs (249 to 250 atoms): 27 to 211 s each on 16 vCPUs (AMD EPYC, AMD EPYC 9755, Intel Xeon, Intel Xeon 6975P-C, Intel Xeon Platinum 8488C).", "relaxations with a learned potential, and not DFT, 17 runs (249 to 250 atoms): 7 to 15 s each on one shared H100.", "HSE06 relaxation in our DFT code (250 atoms): 357 s on 16 vCPUs (AMD EPYC).", "HSE06 single point with a search for lower states in our DFT code (250 atoms): 613 s on 32 vCPUs (AMD EPYC).", "HSE06 relaxation in our DFT code, 13 runs (249 to 250 atoms): 17 to 46 s each on one H100.", "HSE06 single point with a search for lower states in our DFT code, 10 runs (249 to 250 atoms): 39 to 215 s each on one H100.", "HISS single point with a search for lower states in our DFT code, 10 runs (249 to 250 atoms): 54 to 119 s each on one H100.", "HISS single point with a search for lower states in our DFT code (250 atoms): 638 s on 32 vCPUs (AMD EPYC).", "TASK single point with a search for lower states in our DFT code, 10 runs (249 to 250 atoms): 13 to 34 s each on one H100.", "TASK single point with a search for lower states in our DFT code (250 atoms): 159 s on 16 vCPUs (AMD EPYC).", "r²SCAN relaxation in our DFT code, 25 runs (250 atoms): 11 to 36 s each on one H100.", "r²SCAN single point with a search for lower states in our DFT code, 5 runs (250 atoms): 14 to 28 s each on one H100."]}